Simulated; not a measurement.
{"formula": "Na2CeSnBr8", "space_group": "P2/m", "property": "Bader charges", "method": {"name": "r²SCAN+rVV10, with Bader's analysis of the density", "program": "our DFT code", "known_error": "In our tests on over 100 crystals, our DFT code's and VASP's mean charges of an element differed by 0.01 e in the median, and by about 0.3 e at most, in perchlorates, where our DFT code's match a calculation with all the electrons."}, "notes": ["Sites are numbered by element in the order of the structure's list, and are given only where an element's atoms differ by 0.05 e or more.", "A Bader charge is not an oxidation state: in a salt it's usually smaller, and in an alloy it also counts how the atoms share the space.", "Our own script averages the atoms' charges, and gives any maximum of the density on a bond between two like atoms of a non-metal or metalloid to those atoms.", "Electrons between the atoms, as in an electride, count as an atom's unless the density has a maximum there.", "The values leave out spin–orbit coupling.", "The remaining notes are on the crystal's structure and ground state.", "r²SCAN leaves the 4f electron of trivalent Ce at the Fermi level, which can make an insulator a metal. A partly filled 4f shell has several states in r²SCAN, and a calculation can end in one that is up to 0.1 eV per atom above the lowest.", "Without a U, r²SCAN+rVV10 can turn an insulating oxide or halide with moments into a metal.", "r²SCAN+rVV10 can give a metal moments that are too large, or that the real one lacks, and can choose the wrong order."], "caution": "The crystal's structure or ground state is in some doubt; see the notes after the results.", "structure": {"cell": {"a": 6.502, "b": 8.694, "c": 6.857, "beta": 92.78}, "sites": [["Na", "2i", 0, 0.2515, 0], ["Ce", "1g", 0.5, 0, 0.5], ["Sn", "1h", 0.5, 0.5, 0.5], ["Br", "2m", 0.245, 0, 0.1566], ["Br", "2n", 0.2386, 0.5, 0.1702], ["Br", "4o", 0.2635, 0.2516, 0.6537]], "relaxed_in": "r²SCAN+rVV10", "starting_structure": "a calculated one from the Alexandria database"}, "values": {"mean_charges_e": {"Na": 0.87, "Ce": 2.02, "Sn": 1.38, "Br": -0.64}, "charges_of_unlike_sites_e": {"Br1": -0.71, "Br2": -0.63, "Br3": -0.62}, "mean_basin_volumes_Å3": {"Na": 9.5, "Ce": 20.3, "Sn": 20.2, "Br": 40.6}}, "ground_state": {"method": "r²SCAN+rVV10", "program": "our DFT code", "energy_above_hull_meV_per_atom": 82, "magnetic_order": "ferromagnetic", "kind_of_order_is_decided_in_this_method": false}, "notes_on_the_results": {"notes": ["The remaining notes are on the crystal's structure and ground state.", "The magnetic order is undecided, since the lowest states are too close to rank with confidence.", "The ground state's Fermi level lies about 0.3 eV below a gap of about 0.6 eV, with 1 hole between them for every 12 atoms.", "Spin–orbit coupling takes the ground state's density of states at the Fermi level from 0.71 to 0.31 per eV per atom. So large a change may come from a sharp peak, and is then unreliable."]}, "run_times": {"this_property": ["Our DFT code, r²SCAN+rVV10 single point with Bader charges (12 atoms, 240 k-points, spin-polarised): 9.5 min on 16 vCPUs (Intel Xeon)."]}}